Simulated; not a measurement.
{"formula": "CdCr2S4", "space_group": "Fd-3m", "property": "relaxed structure and ground state", "method": {"name": "PBE+D3", "program": "dft", "in_general": "The crystal is relaxed with density functional theory in a plane-wave PAW code, using PBE+D3, with spin. That is PBE, a GGA functional, with the D3(BJ) correction for dispersion forces. DFT starts from a learned potential's guess (PET-MAD or PET-OMat) where that lies near the starting structure, and from the starting structure too where the guess goes far. A few collinear magnetic orders are tried wherever a moment survives, and the relaxation keeps the starting symmetry unless such an order lowers it. All this is at 0 K, for perfectly ordered crystals, without zero-point energy, spin–orbit coupling or a Hubbard U."}, "caution": "Some of these results are doubtful; see the notes after them.", "structure": {"origin_choice": 2, "cell": {"a": 10.175}, "sites": [["Cd", "8a", 0.125, 0.125, 0.125], ["Cr", "16d", 0.5, 0.5, 0.5], ["S", "32e", 0.2656, 0.2656, 0.2656]], "relaxed_in": "PBE+D3", "starting_structure": "a measured one from the Crystallography Open Database", "before_relaxation": {"space_group": "Fd-3m", "origin_choice": 2, "cell": {"a": 10.217}, "sites": [["Cd", "8a", 0.125, 0.125, 0.125], ["Cr", "16d", 0.5, 0.5, 0.5], ["S", "32e", 0.2643, 0.2643, 0.2643]]}}, "values": {"volume_Å3_per_atom": 18.81, "density_g_per_cm3": 4.35, "formation_energy_eV_per_atom": -0.804, "band_gap_eV": 0.38, "least_direct_gap_eV": 0.76, "magnetic_order": "ferromagnetic", "net_spin_moment_μB_per_formula_unit": 6.0, "largest_atomic_spin_moment_μB": 2.68}, "measured": ["Measured at an unlisted temperature: a = 10.217 Å (Physik (Berlin) 180, 244, 1992; COD 1541138). The relaxed volume is 1.2% smaller. In the measured cell, the relaxed fractional coordinates put every atom within 0.03 Å of its measured place."], "notes_on_the_results": {"notes": ["Relaxed CdCr₂S₄: space group Fd-3m, 14 atoms in the primitive cell, 18.81 Å³ per atom, 4.35 g/cm³", "Neighbours: Cd has 4 S at 2.48 Å [CdS₄ tetrahedron]. Cr has 6 S at 2.40 Å [CrS₆ octahedron, angles 82 to 98°]. S has 3 Cr at 2.40 Å and 1 Cd at 2.48 Å. The shortest Cr–Cr distance is 3.60 Å.", "Formation energy: −0.804 eV per atom, from hcp Cd (space group P6_3/mmc), antiferromagnetic bcc Cr (space group Im-3m) and orthorhombic S₈ (space group Fddd).", "D3's coefficients for Cr aren't steady in this crystal. As its lengths go from 85% to 102%, their change moves D3's energy by 113 meV per atom, by the program s-dftd3. In our tests of HSE06+D3, crystals in which it moved by over 8 meV per atom typically came out 2% larger in volume than in r²SCAN+rVV10, and others 3% smaller. So this cell and its energy may be false.", "Magnetism: ferromagnetic, with a net moment of 6.00 μB per formula unit (μ₀M = 0.531 T). The moments within atomic spheres, whose radii are about 0.4 of each atom's shortest bond and so grow with it, are Cr 2.68, S −0.04 μB.", "This is the lowest state found from six collinear starts. On the structure relaxed from parallel spins, rougher runs with fewer k-points give the states these energies in meV per Cr, by the share of Cr–Cr pairs that are opposed: parallel, 0; 1/4 at 3.60 Å and half at 6.23 Å, +4.7; 1/3 at 3.60 Å and 2/3 at 6.23 Å, +5.6; 2/3 at 3.60 Å and 1/3 at 6.23 Å, +28. With each relaxed and with the full k-points, the best other state lies 2.7 meV per Cr higher. The gap depends on that small lead: on the k-points of the final runs in PBE+D3, the opposed order at +2.7 meV per Cr has a gap about 0.7 eV wider than this one's. The list leaves out further states, from +40 up.", "Band gap (PBE+D3): 0.38 eV, from the top of the valence bands at a point near k = (0.62, 0.62, 0) in the majority spin to the bottom of the conduction bands at Γ in the other. The least direct gap within one spin is 0.76 eV, at Γ. Here k is in the reciprocal axes of the conventional cell."], "on_the_method": {"caveats": ["D3's coefficients for Cr aren't steady in this crystal. As its lengths go from 85% to 102%, their change moves D3's energy by 113 meV per atom, by the program s-dftd3. In our tests of HSE06+D3, crystals in which it moved by over 8 meV per atom typically came out 2% larger in volume than in r²SCAN+rVV10, and others 3% smaller. So this cell and its energy may be false.", "D3's coefficients change steeply with this crystal's size, which may have given it a false cell, energy, modulus or magnetic order."]}}, "run_times": {"this_calculation": ["PBE+D3 single point, 8 runs: from 2 s (14 atoms, 4×4×4 k-mesh, light settings) to 16 s (28 atoms, 32 k-points, spin-polarised, light settings) on 4 vCPUs (AMD EPYC), summing to 73 s.", "PBE+D3 single point, 2 runs (28 atoms, 108 k-points, spin-polarised): 14 to 62 s each on 16 vCPUs.", "PBE+D3 relaxation (14 atoms, 4×4×4 k-mesh, spin-polarised, 5 steps): 20 s on 4 vCPUs (AMD EPYC).", "PBE+D3 relaxation, 3 runs (28 atoms, spin-polarised): from 24 s (25 k-points, 5 steps) to 60 s (36 k-points, 5 steps) on 16 vCPUs (AMD EPYC), summing to 1.8 min.", "PBE+D3 single point with band energies, 2 runs (14 atoms, 6×6×6 k-mesh, spin-polarised): 11 s (bands at 11 k-points) and 15 s (bands at 33 k-points) on 4 vCPUs (AMD EPYC).", "s-dftd3, D3 dispersion energies at several volumes (14 atoms): 1 s on 4 vCPUs (AMD EPYC).", "Together these used 57 vCPU-minutes."]}}